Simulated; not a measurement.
{"property": "how strain changes a hop's barrier", "host": "anatase TiO2", "formula": "TiO2", "defect": "an interstitial Ag", "symbol": "Ag_i", "method": "Plane-wave PAW DFT, in a supercell of 162 sites with one k-point away from Γ, Gaussian smearing of 0.01 eV and no symmetry, at 0 K and without vibrations, dispersion or spin–orbit coupling. The starts are the lowest form and the highest saddle of the lowest path for long-range travel that a search with elastic bands had found in r²SCAN, without strain and with an older build. r²SCAN relaxed the atoms to 0.005 eV/Å without strain, and to 0.01 at each strain of the series. The saddle, to twice those forces, came from a minimum-mode search that tested its curvature and order once but not its ends, and was mostly followed by relaxations across that mode and our own Newton steps along it. HSE06 and PBEsol each moved the atoms again, without strain. Each method has its own lattice and elastic constants, and its cutoff's middle is 570 eV in r²SCAN, 510 eV in HSE06 and 510 eV in PBEsol. Each relaxed cell was searched for lower electronic states, with an open shell's net spin held. A strained one starts from the unstrained structure and magnetic order, so another form may come lower under strain. Dipoles come from the stress less the perfect supercell's, averaged over the defect's own symmetry. Charged formation energies have Kumagai and Oba's correction, with r²SCAN's static permittivity and its slope in the strain. Their dipoles take the band edge's own slope, in place of the program's estimated offset. A barrier is a plain difference of energies.", "known_error": "This kind missed its check against measurements. The main methods missed five measured migration volumes, all small, by 93% of their mean size on average. Only one was in a host with a gap, germanium, where r²SCAN has the right sign but over twice the size. No saddle's anisotropy was checked. A migration volume can depend on the supercell's size, mostly in oxides and Ge. In r²SCAN a larger supercell changed 13 of 77 migration volumes by over 10% and 0.5 Å³, with a median of 19% among those. Ten of them were among the 32 in oxides, and two among the five in Ge.", "definitions": "Strain and stress are positive in tension. The conventional cell's a lies along x and its b in the plane of x and y, and tensors are listed as xx, yy, zz, yz, xz and xy. The elastic dipole is minus the formation energy's slope in the strain, with the atoms' chemical potentials fixed. The relaxation volume is that energy's slope in the pressure, where 1 Å³ is 6.24 meV/GPa. It's the crystal's change of volume at a fixed number of sites. An atom's listed neighbours are only its nearest, and may leave out bonds that are over about a tenth longer. A charged defect's values depend on where its electrons go, and have the Fermi level tied to the valence band's top unless they name the conduction band. Where a strain splits either edge, dipoles and slopes take its mean. The barrier is the saddle's energy over the lowest form's, which needn't lie beside it, and leaves out the defect's formation. The migration dipole is the saddle's less the mean over the lowest form's orientations, and a positive migration volume means that pressure raises the barrier. Under biaxial strain the crystal is a film on the named plane with a free face, and under uniaxial stress a bar along the named direction with free sides, both by linear elasticity. Slopes are for the printed orientation under each equivalent plane or direction. The series takes at each sign the one that lowers the energy most, as if the defect could turn, and does so for the form and the saddle separately, so it gives the easiest copy of this hop, which needn't be enough for long-range travel. The barrier's slopes hold only while a strain splits the lowest form's orientations by less than kT.", "notes": ["This host's static permittivity grows quickly under tension, and its inverse is extrapolated linearly, so charged states' values there are less sure.", "This charge needn't be the stable one at a given Fermi level.", "All the methods share a supercell and k-point that needn't have the host's symmetry. Where an unpaired electron has nearly equal orbitals to choose from, that can pick one or turn the dipole."], "host_crystal": {"space_group": "I4_1/amd", "a_b_c_Å": {"r²SCAN": [3.777, 3.777, 9.581], "HSE06": [3.759, 3.759, 9.586], "PBEsol": [3.77, 3.77, 9.553]}, "volume_per_atom_Å3": {"r²SCAN": 11.39, "HSE06": 11.29, "PBEsol": 11.31}, "bulk_modulus_GPa": {"r²SCAN": 189, "HSE06": 201, "PBEsol": 181}, "elastic_constants_in_r²SCAN_GPa": {"C11": 363, "C12": 159, "C13": 152, "C33": 209, "C44": 51, "C66": 65}, "band_gap_eV": {"r²SCAN": 2.52, "HSE06": 3.71, "PBEsol": 2.1}, "gap_under_pressure_meV_per_GPa": {"r²SCAN": -3.4, "HSE06": -1.3, "PBEsol": -7.5}}, "lowest_form": {"charge": 2, "net_spin_μB": 1, "structure_in_r²SCAN": {"point_group_within_0.04_Å": "-42m", "in_words": "One Ag lies between the sites, with 4 O at 2.09 Å and 4 Ti at 2.86 to 2.87 Å. The largest moments, in μB, are 0.39 on Ag, 0.14 on O, 0.14 on O and 0.14 on O.", "nearest_atoms_Å": ["Ag 0.00 0.00 0.00", "O 0.00 -2.06 -0.34", "O 2.06 0.00 0.35", "O -2.06 0.00 0.35", "O 0.00 2.06 -0.34", "Ti 2.02 2.02 0.01", "Ti 2.02 -2.02 0.01", "Ti -2.02 -2.02 0.00", "Ti -2.03 2.03 0.01"]}, "Bader_charges_and_volumes_in_r²SCAN": "Ag +0.89 e and 14.1 Å³; the perfect host's O -1.19 e and 13.6 Å³; the perfect host's Ti +2.37 e and 6.9 Å³", "elastic_dipole_eV": {"r²SCAN": [17.4, 17.4, 11.1, 0.0, 0.0, 0.0], "HSE06": [17.9, 17.9, 11.1, 0.0, 0.0, 0.0], "PBEsol": [16.0, 16.0, 10.8, 0.0, 0.0, 0.0]}, "relaxation_volume_Å3": {"r²SCAN": 11.2, "HSE06": 11.0, "PBEsol": 10.9}, "relaxation_volume_with_the_Fermi_level_at_the_conduction_band_Å3": {"r²SCAN": 10.1, "HSE06": 10.5, "PBEsol": 8.5}}, "saddle": {"charge": 2, "net_spin_μB": 1, "structure_in_r²SCAN": {"point_group_within_0.04_Å": "-1", "in_words": "One Ag lies between the sites, with 2 O at 2.01 Å, 4 O at 2.24 to 2.37 Å and 4 Ti at 2.67 to 2.68 Å. The largest moments, in μB, are 0.40 on Ag, 0.12 on O, 0.12 on O and 0.11 on O.", "nearest_atoms_Å": ["Ag 0.00 0.00 0.00", "O 0.00 -1.11 1.68", "O 0.00 1.11 -1.68", "O -1.89 -0.90 -0.80", "O 1.89 0.90 0.80", "O -2.01 0.94 0.83", "O 2.01 -0.94 -0.83", "Ti 2.09 1.02 -1.32", "Ti -2.09 -1.02 1.32", "Ti 2.09 -1.04 1.30", "Ti -2.09 1.04 -1.30"]}, "Bader_charges_and_volumes_in_r²SCAN": "Ag +0.95 e and 13.2 Å³", "elastic_dipole_eV": {"r²SCAN": [29.5, 10.7, 17.7, -0.2, -1.7, -1.0], "HSE06": [30.5, 11.1, 17.9, -0.3, -2.2, -1.3], "PBEsol": [27.4, 10.6, 16.8, 0.1, -1.2, -0.8]}, "relaxation_volume_Å3": {"r²SCAN": 15.7, "HSE06": 15.2, "PBEsol": 15.5}, "relaxation_volume_with_the_Fermi_level_at_the_conduction_band_Å3": {"r²SCAN": 14.6, "HSE06": 14.8, "PBEsol": 13.1}}, "hop": {"largest_moves_between_its_ends": "Ag by (0.0, 1.9, 2.4) Å", "barrier_eV": {"r²SCAN": 1.0, "HSE06": 1.05, "PBEsol": 0.94}, "migration_dipole_eV": {"r²SCAN": [12.2, -6.7, 6.6, -0.2, -1.7, -1.0], "HSE06": [12.6, -6.8, 6.8, -0.3, -2.2, -1.3], "PBEsol": [11.4, -5.3, 6.0, 0.1, -1.2, -0.8]}, "migration_volume_Å3": {"r²SCAN": 4.5, "HSE06": 4.2, "PBEsol": 4.5}, "slopes_of_the_barrier": {"meV_per_%_of_biaxial_strain": {"(0 0 1)": {"r²SCAN": 41, "HSE06": 38, "PBEsol": 31}}, "meV_per_%_of_strain_under_uniaxial_stress": {"[1 0 0]": {"r²SCAN": -96, "HSE06": -102, "PBEsol": -85}, "[0 1 0]": {"r²SCAN": 129, "HSE06": 132, "PBEsol": 111}}}, "classical_rates_with_an_assumed_prefactor_of_1e13_per_s": {"at_400_°C": {"log10_of_hops_per_s": {"r²SCAN": 5.5, "HSE06": 5.2, "PBEsol": 6.0}, "factor_at_1_GPa_of_pressure": {"r²SCAN": 0.62, "HSE06": 0.63, "PBEsol": 0.61}, "range_of_the_methods_in_decades": 0.8}}}, "agreement_of_the_methods": "Each of the defect's volumes and slopes has 3 methods. Of the 8 that aren't close to zero, they agree on every sign, and their range is a median 14% of the largest size.", "series_in_r²SCAN": {"hydrostatic_pressure": {"volume_change_%": [-1.5, 0.0, 1.5], "pressure_GPa": [2.9, 0.0, -2.78], "lowest_form": {"mean_distance_from_Ag_to_its_4_nearest_O_Å": [2.085, 2.086, 2.088]}, "saddle": {"mean_distance_from_Ag_to_its_4_nearest_O_Å": [2.12, 2.126, 2.131]}, "barrier_eV": [1.082, 1.002, 0.924]}, "biaxial_strain_on_(0 0 1)": {"strain_%": [-2.0, -1.0, 0.0, 1.0, 2.0], "stress_GPa": [-5.89, -2.97, 0.0, 3.04, 6.17], "volume_change_per_unit_strain": 0.54, "lowest_form": {"mean_distance_from_Ag_to_its_4_nearest_O_Å": [2.082, 2.084, 2.086, 2.09, 2.094]}, "saddle": {"mean_distance_from_Ag_to_its_4_nearest_O_Å": [2.111, 2.118, 2.126, 2.133, 2.141]}, "barrier_eV": [0.893, 0.955, 1.002, 1.036, 1.054]}, "uniaxial_stress_along_[1 0 0]_unless_another_is_named": {"strain_%": [-1.0, 0.0, 1.0], "stress_GPa": [-2.46, 0.0, 2.42], "volume_change_per_unit_strain": 0.22, "lowest_form": {"mean_distance_from_Ag_to_its_4_nearest_O_Å": [2.087, 2.086, 2.089]}, "saddle": {"direction": ["[0 1 0]", null, "[1 0 0]"], "mean_distance_from_Ag_to_its_4_nearest_O_Å": [2.123, 2.126, 2.129]}, "barrier_eV": [0.874, 1.002, 0.912]}}, "run_times": ["r²SCAN relaxation and search for lower states of the perfect supercell, in the DFT code (162 atoms): 199 s on 8 vCPUs (AMD EPYC).", "r²SCAN relaxation and search for lower states, in the DFT code (163 atoms): 500 s on 8 vCPUs (Intel Xeon).", "r²SCAN relaxations and searches for lower states under strain of the perfect supercell, in the DFT code, 4 runs (162 atoms): 384 to 749 s each on 8 vCPUs (AMD EPYC).", "r²SCAN relaxations and searches for lower states under strain, in the DFT code (163 atoms): 3,070 s on 8 vCPUs (AMD EPYC).", "r²SCAN saddle search and search for lower states, in the DFT code (163 atoms): 7,692 s on 8 vCPUs (Intel Xeon).", "r²SCAN saddle searches and searches for lower states under strain, in the DFT code (163 atoms): 4,071 s on 8 vCPUs (AMD EPYC 9755).", "HSE06 relaxation and search for lower states of the perfect supercell, in the DFT code (162 atoms): 39 s on one H200.", "HSE06 relaxation and search for lower states, in the DFT code (163 atoms): 31 s on one H100.", "HSE06 saddle search and search for lower states, in the DFT code (163 atoms): 37 s on one H100.", "PBEsol relaxation and search for lower states of the perfect supercell, in the DFT code (162 atoms): 100 s on 8 vCPUs (AMD EPYC).", "PBEsol relaxation and search for lower states, in the DFT code (163 atoms): 265 s on 8 vCPUs (AMD EPYC 9755).", "PBEsol saddle search and search for lower states, in the DFT code (163 atoms): 357 s on 8 vCPUs (AMD EPYC 9755)."]}